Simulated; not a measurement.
{"formula": "Li2PbI4", "space_group": "C2/m", "property": "electric field gradients and quadrupole couplings", "method": {"name": "r²SCAN+rVV10", "program": "dft", "known_error": "In our tests on 74 crystals, 83 quadrupole couplings of various elements lay typically 10% from the measured ones, and within 25% four times in five, though small ones can be far off."}, "notes": ["The gradients are for atoms at rest. Vzz is the tensor's principal value of largest size. A coupling is the size of eQVzz/h, for the isotope's tabulated quadrupole moment Q (Stone, IAEA, INDC(NDS)-0833, 2021). A site's number counts its element's sites in the structure's order.", "Spin–orbit coupling is left out, which can move the gradients at and beside Pb and I. In our tests it moved some heavy elements' by next to nothing, and Bi's in Bi₂Se₃ by over half.", "We haven't compared a gradient at Pb with measurement, so the known error doesn't cover it.", "The remaining notes are on the crystal's structure and ground state.", "Without spin–orbit coupling, the gap in r²SCAN+rVV10 of a halide of Tl or Pb is typically about 10% too narrow.", "With spin–orbit coupling a gap in r²SCAN+rVV10 is usually too narrow, so it needn't be nearer the real one than the gap without."], "caution": "The crystal's structure or ground state is in some doubt; see the notes after the results.", "values": {"sites": {"Li": {"Vzz_1e21_V_per_m2": 0.055, "asymmetry": 0.75, "isotope": "7Li", "quadrupole_coupling_size_MHz": 0.054, "highest_NQR_line_MHz": 0.029}, "Pb": {"Vzz_1e21_V_per_m2": 3.39, "asymmetry": 0.39}, "I1": {"Vzz_1e21_V_per_m2": 15.4, "asymmetry": 0.32, "Vzz_axis": "at 56° to its shortest bond (to Li)", "isotope": "127I", "quadrupole_coupling_size_MHz": 256, "highest_NQR_line_MHz": 75.3}, "I2": {"Vzz_1e21_V_per_m2": -18.9, "asymmetry": 0.16, "Vzz_axis": "at 55° to its shortest bond (to Li)", "isotope": "127I", "quadrupole_coupling_size_MHz": 315, "highest_NQR_line_MHz": 94.1}}}, "structure": {"cell": {"a": 15.626, "b": 4.578, "c": 7.337, "beta": 111.92}, "sites": [["Li", "4i", 0.2826, 0, 0.3343], ["Pb", "2a", 0, 0, 0], ["I", "4i", 0.1287, 0, 0.4592], ["I", "4i", 0.3614, 0, 0.034]], "relaxed_in": "r²SCAN+rVV10", "starting_structure": "a calculated one from the Alexandria database"}, "ground_state": {"method": "r²SCAN+rVV10", "program": "dft", "energy_above_hull_meV_per_atom": 27, "magnetic_order": "none"}, "notes_on_the_results": {"notes": ["By Löwdin's projections, I1's p orbital along the axis of Vzz holds 1.75 electrons, and the two across it 1.90 each on average; I2's p orbital along the axis of Vzz holds 1.92 electrons, and the two across it 1.75 each on average. These counts move charge from anions to cations, so they compare only between sites with like neighbours, and to about 0.03 electron. In our tests an imbalance of under 0.2 electron followed the gradient poorly.", "The remaining notes are on the crystal's structure and ground state.", "The crystal's relaxation moved far from the starting structure."]}, "run_times": {"this_property": ["r²SCAN+rVV10 single point with electric field gradients (7 atoms, 160 k-points): 43 s on 4 vCPUs (Intel Xeon).", "r²SCAN+rVV10 single point (7 atoms, 160 k-points): 47 s on 4 vCPUs (Intel Xeon).", "Together these used 6.0 vCPU-minutes."]}}